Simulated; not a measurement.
{"case": "Zn in place of Al or Ga at the interface of AlAs on GaAs(001)", "method": "The results below are calculated by density functional theory, and not measured. Each follows the name of its functional. The learned potential PET-MAD relaxed 72 starting structures. From its lowest and displacements of the best, r²SCAN in our DFT code (PAW, 500 eV, Gaussian smearing of 0.1 eV) relaxed 18 to 0.02 eV/Å on a shifted 3×3 k-mesh, and gave the listed sites' values on 7×7. The cell keeps the clean superlattice's size. HSE06, also in our DFT code, ran on the whole cell at r²SCAN's structures. Its value is its difference from r²SCAN on 2×2, added to r²SCAN's. Taking that on 2×2 with another shift instead moves the energies and shifts that are given by up to 0.01 eV. For 3 of HSE06's sites our DFT code warned that a state with a gap or unpaired electrons might lie lower, which wasn't pursued. Band edges are the bulk crystal's in the same functional, placed in the cell by the potential at its atoms. For the lower density, only each region's lowest site, and any undistorted rival of a distorted one, were relaxed again by r²SCAN in a wider cell, with spin where they had it and values on 4×4. The meshes leave a change of under about 0.03 eV between the densities unresolved. A site has spin only where a moment is given. Nothing has spin–orbit coupling.", "check_against_measurements": "Eight partition energies, of B, P and As between Si or Ge and SiGe and of Be and Zn at junctions on GaAs and InP, were compared with values worked out from measured concentrations, after scaling to the measured alloy where that differed. r²SCAN had the preferred side right in all eight and missed them by 0.05 eV (root mean square), and HSE06 by 0.07 eV, against 0.12 eV for guessing no preference. Arsenic was tested only against Ge, and the values on Si are means over two ordered alloys, of which that with 25% Ge gave P no preference. No measurement tested the segregation energies to the interface itself, the shifts, the offsets, any interstitial, any other dopant or host, or any other sort of junction.", "numerical_checks": "In 13 cases at such junctions, r²SCAN single points in VASP came within 0.02 eV of our DFT code's for one segregation energy each and any shift, and a finer k-mesh moved those by up to 0.02 eV. A longer search found no lower site for that energy. In eight more, with Li, Na, Cu, Br, Tl, Pb, Sc and Cd, r²SCAN in VASP came within 0.03 eV.", "limits": "This is one ordered interface at 0 K, with one dopant atom in each cell. It has no steps, dislocations, vacancies, clusters or second phases, which can dominate a real sample, and nothing tests whether so much of the dopant would dissolve.", "interface": "Calculated figures here are r²SCAN's, unless another method is named. The cell is a coherent (001) superlattice of 28 Å of GaAs and 28 Å of AlAs, in the zinc-blende structure, at r²SCAN's lattice constant of GaAs (a = 5.667 Å). The AlAs is compressed by 0.2% in the plane. The two crystals share a plane of As at each interface, which is counted with the crystal below it. The atoms and the period were relaxed in r²SCAN from the ideal lattice's sites. No intermixed or stepped interface was tried, and there are no dislocations.", "definitions": "The segregation energy is that of the cell with Zn on the lowest site found at the interface, less that with it on the lowest found in one side's interior, both in place of Al or Ga. It is negative where the dopant prefers the interface, which reaches from about 4.5 Å under the boundary to 3.6 Å over it. The boundary is the height at which GaAs, below, meets AlAs. The energies in sites count from that lowest site at the interface. Every cell is neutral and has one dopant, so in an interior too the dopants form a sheet. Its carriers can pass to the other side, 1 to 2 nm away, so that reference isn't a bulk crystal's at a set Fermi level. The shift is the rise that the dopant gives to the bands of AlAs against those of GaAs, from the electrostatic potential at each side's deep atoms, followed along its slope to the boundary. Only one of the cell's two interfaces is doped. An offset is the edge of AlAs less that of GaAs. Sites that replace different atoms are compared at the chemical potentials that the crystals GaAs and AlAs set. It wasn't tried in place of As or as an interstitial, where it may lie lower.", "dopant_density_in_1e14_per_cm2": 1.56, "segregation_energy_eV": {"from the interior of GaAs": {"r2SCAN": 0.05, "HSE06": 0.04}, "from the interior of AlAs": {"r2SCAN": -0.23, "HSE06": -0.22}}, "band_offset_shift_eV": {"r2SCAN": null, "HSE06": null}, "lowest_site_at_the_interface": {"relaxed_in": "r2SCAN", "place": "the fourth atomic layer of GaAs", "sort": "in place of Ga", "height_over_the_boundary_A": -4.3, "neighbours": "4 As at 2.42 to 2.43 Å", "replaces_atom": 65}, "partition_energy_eV": {"inside AlAs less inside GaAs": {"r2SCAN": 0.28, "HSE06": 0.27}}, "band_offsets_eV": {"r2SCAN": {"clean": {"valence": -0.5, "conduction": 0.34}}, "HSE06": {"clean": {"valence": -0.5, "conduction": 0.22}}}, "at_a_lower_density_in_r2SCAN": {"dopant_density_in_1e14_per_cm2": 0.78, "segregation_energy_eV": {"from the interior of GaAs": 0.05, "from the interior of AlAs": -0.24}, "band_offset_shift_eV": null, "neighbours_at_the_interface": "4 As at 2.43 to 2.44 Å"}, "sites": [{"relaxed_in": "r2SCAN", "place": "the interior of GaAs", "sort": "in place of Ga", "height_over_the_boundary_A": -15.6, "neighbours": "4 As at 2.43 Å", "replaces_atom": 33, "counts_as_the_interface": false, "energy_eV": {"r2SCAN": -0.05, "HSE06": -0.04}}, {"relaxed_in": "r2SCAN", "place": "the eighth atomic layer of GaAs", "sort": "in place of Ga", "height_over_the_boundary_A": -9.9, "neighbours": "4 As at 2.43 Å", "replaces_atom": 49, "counts_as_the_interface": false, "energy_eV": {"r2SCAN": -0.04}}, {"relaxed_in": "r2SCAN", "place": "the fourth atomic layer of GaAs", "sort": "in place of Ga", "height_over_the_boundary_A": -4.3, "neighbours": "4 As at 2.42 to 2.43 Å", "replaces_atom": 65, "counts_as_the_interface": true, "energy_eV": {"r2SCAN": 0.0, "HSE06": 0.0}, "band_offset_shift_eV": {"r2SCAN": null, "HSE06": null}}, {"relaxed_in": "r2SCAN", "place": "the second atomic layer of GaAs", "sort": "in place of Ga", "height_over_the_boundary_A": -1.4, "neighbours": "4 As at 2.43 to 2.44 Å", "replaces_atom": 73, "counts_as_the_interface": true, "energy_eV": {"r2SCAN": 0.04, "HSE06": 0.04}, "band_offset_shift_eV": {"r2SCAN": null, "HSE06": null}}, {"relaxed_in": "r2SCAN", "place": "the first atomic layer of AlAs", "sort": "in place of Al", "height_over_the_boundary_A": 1.4, "neighbours": "4 As at 2.43 to 2.45 Å", "replaces_atom": 81, "counts_as_the_interface": true, "energy_eV": {"r2SCAN": 0.09}, "band_offset_shift_eV": {"r2SCAN": null}}, {"relaxed_in": "r2SCAN", "place": "the interior of AlAs", "sort": "in place of Al", "height_over_the_boundary_A": 12.8, "neighbours": "4 As at 2.45 Å", "replaces_atom": 113, "counts_as_the_interface": false, "energy_eV": {"r2SCAN": 0.23, "HSE06": 0.22}}], "change_in_an_electrons_potential_energy": {"about": "In r²SCAN, with the dopant on that lowest site: the median over the other atoms in slices of 4 Å, against the deep atoms of GaAs.", "height_over_the_boundary_A": [-25, -22, -18, -14, -10, -6, -2, 1, 6, 10, 14, 18, 22, 26, 28], "eV": [-0.03, -0.04, -0.04, -0.02, 0.06, 0.2, 0.27, 0.21, 0.15, 0.12, 0.09, 0.06, 0.03, 0.01, -0.01]}, "why_null": ["For r²SCAN's shift, HSE06's shift, the lower density's shift and a shift in sites: the doped cell has a partly filled band or bent bands, so that the shift depends on where it's read."], "structures": {"about": "Cartesian positions in Å, both relaxed in r²SCAN. The doped one has the lowest site at the interface, and began from PET-MAD's relaxed structure. Atoms count from 1.", "cell": [[8.0147, 0.0, 0.0], [0.0, 8.0147, 0.0], [0.0, 0.0, 56.7718]], "boundary_z": 27.62, "clean": ["Ga -0.001 -0.002 0.704", "Ga -0.001 4.006 0.704", "Ga 4.006 -0.002 0.704", "Ga 4.007 4.006 0.704", "As 2.003 -0.002 2.121", "As 2.003 4.005 2.121", "As 6.010 -0.002 2.120", "As 6.010 4.005 2.121", "Ga 2.002 2.001 3.537", "Ga 2.002 6.009 3.536", "Ga 6.009 2.002 3.537", "Ga 6.010 6.009 3.536", "As -0.002 2.002 4.952", "As -0.002 6.009 4.953", "As 4.005 2.003 4.953", "As 4.006 6.010 4.952", "Ga -0.002 -0.002 6.369", "Ga -0.003 4.005 6.369", "Ga 4.004 -0.001 6.369", "Ga 4.004 4.007 6.369", "As 2.001 0.000 7.786", "As 2.001 4.007 7.786", "As 6.008 0.000 7.785", "As 6.008 4.008 7.785", "Ga 1.999 2.004 9.203", "Ga 2.000 6.011 9.202", "Ga 6.006 2.004 9.202", "Ga 6.007 6.011 9.202", "As -0.005 2.006 10.618", "As -0.004 6.013 10.618", "As 4.003 2.006 10.619", "As 4.004 6.014 10.618", "Ga -0.006 0.002 12.034", "Ga -0.006 4.010 12.035", "Ga 4.001 0.003 12.035", "Ga 4.001 4.011 12.035", "As 1.997 0.006 13.452", "As 1.998 4.013 13.452", "As 6.005 0.006 13.451", "As 6.005 4.013 13.451", "Ga 1.996 2.009 14.869", "Ga 1.997 6.017 14.868", "Ga 6.003 2.010 14.867", "Ga 6.005 6.017 14.868", "As -0.009 2.012 16.284", "As -0.007 6.018 16.284", "As 4.000 2.010 16.284", "As 4.001 6.019 16.284", "Ga -0.007 0.007 17.700", "Ga -0.007 4.015 17.701", "Ga 4.000 0.007 17.702", "Ga 4.000 4.014 17.700", "As 1.996 0.008 19.118", "As 1.997 4.015 19.118", "As 6.005 0.008 19.117", "As 6.003 4.016 19.117", "Ga 1.999 2.011 20.534", "Ga 1.999 6.019 20.534", "Ga 6.005 2.012 20.533", "Ga 6.006 6.020 20.534", "As -0.005 2.010 21.950", "As -0.005 6.018 21.950", "As 4.003 2.010 21.950", "As 4.003 6.017 21.951", "Ga -0.002 0.006 23.367", "Ga -0.002 4.014 23.366", "Ga 4.005 0.006 23.367", "Ga 4.005 4.013 23.367", "As 2.002 0.004 24.782", "As 2.001 4.011 24.782", "As 6.009 0.003 24.782", "As 6.009 4.012 24.782", "Ga 2.006 2.007 26.199", "Ga 2.006 6.014 26.198", "Ga 6.014 2.007 26.198", "Ga 6.013 6.014 26.199", "As 0.002 2.005 27.621", "As 0.003 6.012 27.620", "As 4.010 2.005 27.621", "As 4.009 6.013 27.621", "Al 0.005 0.001 29.037", "Al 0.005 4.009 29.037", "Al 4.012 0.001 29.038", "Al 4.012 4.008 29.037", "As 2.008 -0.002 30.459", "As 2.008 4.005 30.459", "As 6.016 -0.002 30.459", "As 6.016 4.006 30.459", "Al 2.010 2.001 31.881", "Al 2.010 6.008 31.881", "Al 6.017 2.002 31.881", "Al 6.017 6.009 31.881", "As 0.006 2.000 33.304", "As 0.006 6.007 33.303", "As 4.014 1.999 33.304", "As 4.014 6.007 33.304", "Al 0.007 -0.004 34.725", "Al 0.006 4.004 34.726", "Al 4.014 -0.004 34.726", "Al 4.013 4.003 34.726", "As 2.010 -0.005 36.148", "As 2.010 4.002 36.148", "As 6.018 -0.005 36.148", "As 6.017 4.002 36.148", "Al 2.009 1.999 37.570", "Al 2.009 6.006 37.570", "Al 6.017 1.998 37.570", "Al 6.016 6.006 37.570", "As 0.005 1.999 38.992", "As 0.005 6.006 38.992", "As 4.013 1.999 38.992", "As 4.012 6.006 38.992", "Al 0.003 -0.005 40.415", "Al 0.003 4.003 40.414", "Al 4.011 -0.005 40.414", "Al 4.011 4.002 40.414", "As 2.007 -0.004 41.837", "As 2.007 4.003 41.836", "As 6.014 -0.004 41.837", "As 6.014 4.003 41.836", "Al 2.005 1.999 43.259", "Al 2.005 6.006 43.259", "Al 6.012 2.000 43.259", "Al 6.012 6.007 43.259", "As 0.001 2.001 44.681", "As 0.001 6.008 44.681", "As 4.009 2.000 44.681", "As 4.009 6.008 44.681", "Al -0.001 -0.003 46.103", "Al -0.001 4.005 46.103", "Al 4.007 -0.003 46.103", "Al 4.007 4.004 46.103", "As 2.002 -0.001 47.525", "As 2.003 4.005 47.525", "As 6.011 -0.002 47.526", "As 6.010 4.006 47.525", "Al 2.002 2.002 48.948", "Al 2.002 6.009 48.947", "Al 6.009 2.002 48.948", "Al 6.010 6.010 48.948", "As -0.002 2.003 50.370", "As -0.001 6.010 50.370", "As 4.006 2.003 50.370", "As 4.006 6.010 50.370", "Al -0.001 -0.001 51.793", "Al -0.001 4.007 51.792", "Al 4.006 -0.001 51.792", "Al 4.006 4.007 51.792", "As 2.002 -0.001 53.215", "As 2.002 4.007 53.215", "As 6.009 -0.001 53.215", "As 6.010 4.006 53.215", "Al 2.002 2.003 54.637", "Al 2.002 6.010 54.637", "Al 6.010 2.003 54.637", "Al 6.010 6.010 54.637", "As -0.002 2.002 56.054", "As -0.001 6.009 56.054", "As 4.006 2.002 56.054", "As 4.006 6.010 56.054"], "doped": ["Ga -0.002 0.006 0.708", "Ga -0.002 4.014 0.708", "Ga 4.006 0.007 0.708", "Ga 4.006 4.014 0.708", "As 2.002 0.007 2.127", "As 2.002 4.014 2.127", "As 6.009 0.007 2.127", "As 6.009 4.014 2.127", "Ga 2.002 2.011 3.543", "Ga 2.002 6.018 3.543", "Ga 6.010 2.010 3.543", "Ga 6.010 6.018 3.543", "As -0.001 2.011 4.962", "As -0.001 6.019 4.962", "As 4.006 2.011 4.962", "As 4.006 6.019 4.962", "Ga -0.001 0.007 6.379", "Ga -0.001 4.015 6.379", "Ga 4.006 0.007 6.379", "Ga 4.006 4.015 6.378", "As 2.003 0.008 7.798", "As 2.003 4.015 7.798", "As 6.010 0.007 7.798", "As 6.009 4.015 7.798", "Ga 2.003 2.012 9.216", "Ga 2.003 6.018 9.216", "Ga 6.010 2.011 9.216", "Ga 6.010 6.018 9.215", "As -0.001 2.012 10.633", "As -0.001 6.017 10.633", "As 4.006 2.012 10.634", "As 4.006 6.018 10.635", "Ga -0.001 0.007 12.050", "Ga -0.001 4.015 12.054", "Ga 4.007 0.008 12.053", "Ga 4.006 4.015 12.055", "As 2.002 0.007 13.468", "As 2.002 4.015 13.471", "As 6.011 0.007 13.468", "As 6.010 4.015 13.471", "Ga 2.002 2.009 14.890", "Ga 2.001 6.019 14.891", "Ga 6.012 2.010 14.891", "Ga 6.011 6.020 14.891", "As -0.001 2.008 16.306", "As -0.001 6.018 16.306", "As 4.006 2.006 16.301", "As 4.006 6.022 16.301", "Ga -0.001 0.006 17.735", "Ga -0.001 4.013 17.730", "Ga 4.007 0.007 17.735", "Ga 4.007 4.014 17.716", "As 2.003 0.003 19.143", "As 2.010 4.010 19.125", "As 6.010 0.005 19.143", "As 6.002 4.011 19.125", "Ga 1.987 2.016 20.566", "Ga 1.985 6.005 20.566", "Ga 6.027 2.017 20.567", "Ga 6.025 6.007 20.566", "As -0.001 1.986 21.966", "As -0.002 6.033 21.964", "As 4.007 1.999 21.961", "As 4.005 6.026 21.961", "Zn -0.002 0.001 23.371", "Ga -0.002 4.009 23.325", "Ga 4.005 0.005 23.423", "Ga 4.006 4.013 23.371", "As 1.981 0.006 24.767", "As 1.993 4.012 24.774", "As 6.030 0.005 24.767", "As 6.018 4.014 24.774", "Ga 2.013 1.991 26.179", "Ga 2.009 6.034 26.177", "Ga 6.001 1.992 26.178", "Ga 5.995 6.036 26.180", "As -0.002 2.010 27.600", "As -0.004 6.017 27.600", "As 4.007 2.018 27.619", "As 4.002 6.008 27.619", "Al -0.004 0.006 29.015", "Al -0.005 4.013 29.015", "Al 4.003 0.006 29.021", "Al 4.002 4.013 29.036", "As 1.997 0.005 30.448", "As 1.993 4.013 30.453", "As 6.008 0.005 30.447", "As 6.011 4.013 30.453", "Al 1.997 2.007 31.870", "Al 1.996 6.018 31.871", "Al 6.007 2.008 31.870", "Al 6.007 6.018 31.871", "As -0.005 2.007 33.298", "As -0.006 6.017 33.298", "As 4.002 2.008 33.294", "As 4.001 6.016 33.295", "Al -0.006 0.005 34.720", "Al -0.006 4.012 34.717", "Al 4.002 0.005 34.716", "Al 4.002 4.012 34.716", "As 1.999 0.004 36.143", "As 1.998 4.011 36.142", "As 6.005 0.004 36.143", "As 6.005 4.012 36.142", "Al 1.999 2.008 37.564", "Al 1.999 6.015 37.563", "Al 6.005 2.008 37.564", "Al 6.005 6.015 37.564", "As -0.005 2.008 38.988", "As -0.005 6.015 38.988", "As 4.002 2.008 38.989", "As 4.002 6.015 38.989", "Al -0.005 0.004 40.409", "Al -0.005 4.012 40.409", "Al 4.003 0.004 40.410", "Al 4.003 4.011 40.410", "As 1.999 0.004 41.834", "As 1.999 4.012 41.834", "As 6.007 0.004 41.834", "As 6.007 4.012 41.834", "Al 2.000 2.008 43.256", "Al 2.000 6.015 43.256", "Al 6.007 2.008 43.256", "Al 6.007 6.015 43.256", "As -0.004 2.008 44.680", "As -0.004 6.015 44.680", "As 4.004 2.008 44.680", "As 4.004 6.015 44.680", "Al -0.003 0.004 46.101", "Al -0.003 4.012 46.101", "Al 4.004 0.004 46.101", "Al 4.004 4.012 46.101", "As 2.001 0.005 47.526", "As 2.001 4.012 47.526", "As 6.008 0.005 47.526", "As 6.008 4.012 47.526", "Al 2.001 2.008 48.947", "Al 2.001 6.016 48.947", "Al 6.009 2.008 48.947", "Al 6.009 6.016 48.947", "As -0.002 2.009 50.372", "As -0.002 6.016 50.372", "As 4.005 2.009 50.372", "As 4.005 6.016 50.372", "Al -0.002 0.005 51.793", "Al -0.002 4.012 51.793", "Al 4.005 0.005 51.793", "Al 4.005 4.012 51.793", "As 2.002 0.006 53.218", "As 2.002 4.013 53.218", "As 6.009 0.006 53.218", "As 6.009 4.013 53.218", "Al 2.002 2.009 54.639", "Al 2.002 6.017 54.639", "Al 6.009 2.009 54.639", "Al 6.009 6.017 54.639", "As -0.002 2.010 56.058", "As -0.002 6.018 56.058", "As 4.006 2.010 56.058", "As 4.006 6.018 56.058"]}, "run_times": ["r²SCAN relaxation in our DFT code, 19 runs (160 atoms): 205 to 698 s each on 16 vCPUs (AMD EPYC).", "search of the dopant's sites with the learned potential PET-MAD (160 atoms): 121 s on 16 vCPUs (Intel Xeon).", "r²SCAN single point in our DFT code, 12 runs (2 to 160 atoms): 5 to 124 s each on 16 vCPUs (AMD EPYC).", "r²SCAN single point in our DFT code, 13 runs (160 atoms): 209 to 367 s each on 32 vCPUs (AMD EPYC).", "HSE06 single point in our DFT code (160 atoms): 223 s on 60 vCPUs (Intel Xeon).", "HSE06 single point in our DFT code, 9 runs (160 atoms): 149 to 214 s each on 32 vCPUs (AMD EPYC).", "HSE06 single point in our DFT code, 2 runs (2 atoms): 8 to 9 s each on 16 vCPUs (AMD EPYC).", "r²SCAN relaxation in our DFT code, 4 runs (320 atoms): 137 to 283 s each on 32 vCPUs (AMD EPYC).", "r²SCAN single point in our DFT code, 4 runs (320 atoms): 325 to 895 s each on 60 vCPUs (Intel Xeon).", "r²SCAN band edges of a bulk crystal in our DFT code, 4 runs (2 atoms): 2 to 7 s each on 16 vCPUs (AMD EPYC).", "HSE06 band edges of a bulk crystal in our DFT code, 2 runs (2 atoms): 8 to 9 s each on 16 vCPUs (AMD EPYC)."]}